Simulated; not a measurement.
{"formula": "Y2AuP2O", "space_group": "C2/m", "property": "band gap", "method": {"name": "HSE06, without phonons or spin–orbit coupling, but for the values that name the coupling", "program": "dft", "known_error": "In our tests HSE06 closed several narrow gaps, of up to 0.3 eV, and an optical one of 0.75 eV. A zero can also be false where the real crystal has a lower symmetry."}, "notes": ["The calculation keeps the crystal's symmetry, so it could miss a gap that needs orbitals or charges to order, or atoms to pair."], "caution": "The crystal's structure or ground state is in some doubt; see the notes after the results.", "structure": {"cell": {"a": 14.858, "b": 4.118, "c": 9.523, "beta": 129.66}, "sites": [["Y", "4i", 0.1367, 0, 0.3223], ["Y", "4i", 0.1839, 0, 0.7406], ["Au", "4i", 0.4216, 0, 0.1347], ["P", "4i", 0.1467, 0, 0.0302], ["P", "4i", 0.4421, 0, 0.5348], ["O", "4i", 0.2809, 0, 0.6307]], "relaxed_in": "r²SCAN", "starting_structure": "a guess, made by putting other elements into another crystal's structure, and relaxing or resizing it with learned potentials"}, "values": {"band_gap_eV": 0.0, "band_gap_with_spin_orbit_eV": 0.0}, "ground_state": {"method": "r²SCAN", "program": "dft", "energy_above_hull_meV_per_atom": 68, "band_gap_eV": 0.0, "band_gap_with_spin_orbit_eV": 0.0, "magnetic_order": "none"}, "notes_on_the_results": {"notes": ["The valence and conduction bands overlap, by at least 0.06 eV.", "When HSE06 is made self-consistent with spin–orbit coupling, any gap is still under 0.05 eV.", "The remaining notes are on the crystal's structure and ground state.", "The ground state's bands, in r²SCAN, touch or overlap only slightly, and that functional can close a real gap."]}, "run_times": {"this_property": ["HSE06 single point with band energies (12 atoms, 81 k-points, bands at 5 k-points): 30 s on 16 vCPUs (AMD EPYC).", "HSE06+SOC single point with band energies (12 atoms, 81 k-points, bands at 2 k-points): 1.9 min on 32 vCPUs (AMD EPYC).", "Together these used 68 vCPU-minutes."]}}